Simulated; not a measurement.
{"property": "capture of carriers at a defect's level", "host": "wurtzite AlN", "formula": "AlN", "space_group": "P6_3mc", "defect": "Be on a site of Al next to Hf on a site of Al", "symbol": "Be_Al–Hf_Al", "level": "(+1/0)", "method": "Every value is calculated by DFT, and not measured, in our plane-wave PAW DFT code. Each is under its method's name: the screened hybrid HSE06; DD-r²SCAN, which is r²SCAN with a share of 1/ε∞ = 0.236 of unscreened exact exchange; the middle-range hybrid HISS; or plain r²SCAN, whose gap is too narrow. The cell has 160 sites, on r²SCAN's lattice, with one mean-value k-point and smooth cutoffs centred on 480 eV (HSE06 and HISS) and 510 eV (DD-r²SCAN and r²SCAN). Each charge's start came from a search of many sites, shapes and spins in r²SCAN and HSE06, on an earlier build. HSE06 relaxed those starts. To find two states that a downhill path joins, one charge's structure is then given the other charge and relaxed. Each method relaxed both states at those spins, and followed each along the line through the minima, with closed shells kept unpolarised. Lower electronic states were searched for at both minima's structures, and not at the other points. The points take a looser SCF tolerance than the default, which moved a test's energy by under 0.2 meV. Where the carrier leaves its orbital on the defect, the difference of the two curves is extended as a straight line. Levels have Kumagai and Oba's correction (Phys. Rev. B 89, 195205), and count from that method's own band edges. The ions beyond the cell are added, as a second vibration that a point charge displaces, to the relaxation energies, Huang–Rhys factors, light, barriers and cross-sections. Cross-sections follow Alkauskas, Yan and Van de Walle (Phys. Rev. B 90, 075202), on each method's anharmonic curves. All take HSE06's electron–phonon coupling with the bands within 26 meV of the edge, uncorrected for the cell's charge, and a point charge's Sommerfeld factor at HSE06's harmonic mean mass. That analysis is by our own code. There is no spin–orbit coupling, dispersion term, vibrational entropy or narrowing of the gap by vibrations.", "lab_check": {"result": "This kind missed most of the marks that were set before it was compared with measurements. Only its levels passed. The figures are HSE06's, mostly for Si, Ge and GaN, and no gate oxide or silicon nitride was checked.", "levels": "Passed in HSE06 and DD-r²SCAN, and missed in the other two. 55 of 57 were found, and missed by 0.13 eV on average (10% of the gap), and by up to 0.67. DD-r²SCAN's missed by 0.13, HISS's by 0.18 and r²SCAN's by 0.28. Differences within a host missed by 0.14 eV, which is 90% of their mean size, though those over 0.2 eV had the right sign in 93% of pairs. The only three in oxides (Ga₂O₃ and ZnO) were all about 0.4 eV too shallow (34 to 71% of their depth). HSE06's gaps of GaN and AlN are 8% too narrow, and the other hybrids' 5 to 16% too wide. Oxides' gaps may be further off.", "relaxation_energies": "Missed. 20 were too large by 0.17 eV on average (53% of the measured mean), as an offset and not a factor, and the other hybrids' were larger still. In GaN about 0.07 eV of that comes from how the measured ones are defined. Changes within a host were good to 28%, and those over 0.1 eV had the right sign in 96% of pairs. Ten phonon energies were 37% too low, largely as they leave out the ions beyond the cell.", "light": "Missed. All 16 energies were too low, by 0.45 eV on average (17%; DD-r²SCAN's missed by 12% and HISS's by 11%) and by up to 1.3 in ZnO, though changes over 0.2 eV within a host all had the right sign. Ten widths in GaN were within 11% on average, but their order was unreliable.", "cross_sections": "Missed badly. 30 of 44 got a value. The 16 that release under three times their relaxation energy were off by a median factor of 10, and by up to 10⁵. The other 14 were off by a median factor of about 6,000, and by up to 10¹⁰ or more, nearly all too low, as were all 7 at attractive centres.", "barriers": "Missed. The cross-sections' own had a value for only 11, which missed by 0.02 eV on average, or as much as their size. Of the 16 classical barriers on the curves, 8 were under 0.1 eV, and the rest were 0.12 to 2.3 eV. So a high barrier or a small cross-section here doesn't show that the real capture is slow."}, "known_error": "A random sample, of 69 levels of 25 defects, was repeated in HSE06 in a cell about twice as large, at one k-point. In gaps over 2 eV the levels moved by 0.3% of the gap on average, the relaxation energies by 1.5% of their mean and the barriers by 5% of theirs. In narrower gaps those were 1.3%, 7% and 27%, the last mostly in a few cases. Cross-sections typically moved under twofold, but at worst by over 10⁵ (in Ge). By the later, fuller set of those repeats, about one in nine distances between the minima, and one in seven Huang–Rhys factors, moved by 10% or more. Searching 26 crossings in all coordinates changed their barriers by about 20% of their mean, and lowered 5 by over 0.1 eV. In a small cell, VASP's HSE06 repeated 172 sums of the two relaxation energies to 0.3% of their mean in the wider gaps, and to 0.5% in the narrower. In one more it ended in another electronic state, and was 55% higher. A barrier that rests on an extended curve is rough. Searching 61 defects again, with three times the random moves, found a lower state at 7 of their 183 stable charges (4%).", "definitions": "Q is the mass-weighted distance along the straight line from the higher charge's minimum (x = 0) to the lower's (x = 1). A charge's relaxation energy is its energy at the other's structure above its own minimum. Its phonon energy is from the cell's curvature along Q about that minimum, and its Huang–Rhys factor counts the phonons in its relaxation. A barrier on the curves is the least classical energy at which the two states meet, with the carrier at its band's edge. Tunnelling or a crossing off the line can make a real activation energy far lower, and a repulsive centre's field adds to it. Marcus's is (released − λ)²/4λ, for the mean relaxation energy λ, where the two are within twofold. A capture is inverted if it releases more than the final charge's relaxation energy. Light's energies are vertical ones, between the level and that band's edge. They're given where they lie in the gap and both charges keep the carrier on the defect, and don't show that it glows. A width is at half height, for a Gaussian. It takes one vibration along the line for all those in the cell, and so is narrower than they would give wherever soft and stiff ones both take part. A cross-section is for direct capture by many phonons alone, into one final structure, and is the coefficient over √(3kT/m), with the density-of-states mass. It leaves out capture through excited or hydrogen-like states, other vibrations, Auger capture and light, so a real one can be far larger. The carrier is taken to be in its band, though many oxides trap holes by themselves. A host's atom between the sites, with an empty site beside it, has sometimes just swung aside by about 1 Å, with its bonds whole. A small v is a vacancy.", "notes_with_values_in_HSE06_unless_they_name_another_method": ["Some of these results are doubtful; see the notes after them."], "band_gap_eV": {"HSE06": 5.59, "DD-r²SCAN": 6.65, "HISS": 6.62, "r²SCAN": 4.91}, "level_above_valence_band_eV": {"HSE06": 0.52, "DD-r²SCAN": 1.09, "HISS": 1.04, "r²SCAN": 0.03}, "distance_between_the_minima_u½Å": {"HSE06": 2.19, "DD-r²SCAN": 2.25, "HISS": 2.3, "r²SCAN": 2.04}, "longest_move_of_an_atom_Å": {"HSE06": 0.48, "DD-r²SCAN": 0.5, "HISS": 0.51, "r²SCAN": 0.45}, "part_of_each_relaxation_energy_from_ions_beyond_the_cell_eV": 0.2, "states": [{"charge": 1, "net_spin_μB": 1, "structure_in_HSE06": "One Be lies 0.46 Å from a 4-fold site of Al, with 3 N at 1.68 to 1.72 Å. One Hf lies on a 4-fold site of Al, with 5 N at 2.02 to 2.92 Å. Those two atoms are 3.15 Å apart.", "relaxation_is_a_rough_one_from_an_extended_curve_in": "HSE06, DD-r²SCAN, HISS and r²SCAN", "relaxation_energy_eV": {"HSE06": 1.01, "DD-r²SCAN": 1.3, "HISS": 1.49, "r²SCAN": 0.82}, "phonon_energy_meV": {"HSE06": 45, "DD-r²SCAN": 47, "HISS": 48, "r²SCAN": 42}, "Huang_Rhys_factor": {"HSE06": 20.0, "DD-r²SCAN": 25.0, "HISS": 29.0, "r²SCAN": 17.0}}, {"charge": 0, "net_spin_μB": 0, "structure_in_HSE06": "One Be lies on a 4-fold site of Al, with 4 N at 1.78 to 1.87 Å. One Hf lies on a 4-fold site of Al, with 5 N at 2.00 to 2.93 Å. Those two atoms are 3.13 Å apart.", "relaxation_energy_eV": {"HSE06": 1.33, "DD-r²SCAN": 1.39, "HISS": 1.42, "r²SCAN": 1.23}, "phonon_energy_meV": {"HSE06": 65, "DD-r²SCAN": 64, "HISS": 64, "r²SCAN": 65}, "Huang_Rhys_factor": {"HSE06": 19.0, "DD-r²SCAN": 20.0, "HISS": 21.0, "r²SCAN": 18.0}}], "electron_capture": {"reaction": "Be_Al–Hf_Al(+1) + e⁻ → Be_Al–Hf_Al(0)", "centre": "attractive", "energy_released_eV": {"HSE06": 5.07, "DD-r²SCAN": 5.55, "HISS": 5.58, "r²SCAN": 4.88}, "barrier_on_the_curves_eV": {"HSE06": "over 2.5", "DD-r²SCAN": "over 2.5", "HISS": "over 2.5", "r²SCAN": "over 2.5"}, "Marcus's_barrier_eV": {"HSE06": "over 2.5", "DD-r²SCAN": "over 2.5", "HISS": "over 2.5", "r²SCAN": "over 2.5"}, "emitted_light_eV": {"HSE06": 3.74, "DD-r²SCAN": 4.17, "HISS": 4.16, "r²SCAN": 3.65}, "its_width_at_0_K_eV": {"HSE06": 0.56, "DD-r²SCAN": 0.56, "HISS": 0.56, "r²SCAN": 0.56}, "doubts_on_the_cross_section": "In HSE06 the capture releases over three times its relaxation energy, where one vibration gives far too little, and other routes usually take over. An attractive centre often captures much faster through its hydrogen-like states.", "direct_multiphonon_cross_section_at_300_K_cm²": {"HSE06": "under 1e-24", "DD-r²SCAN": "under 1e-24", "HISS": "under 1e-24", "r²SCAN": "under 1e-24"}, "in_HSE06": {"coupling_eV_per_u½Å": 0.0083, "coupling_taken_at": "Be_Al–Hf_Al(+1)", "Sommerfeld_factor_at_300_K": 11.0}}, "hole_capture": {"reaction": "Be_Al–Hf_Al(0) + h⁺ → Be_Al–Hf_Al(+1)", "centre": "neutral", "energy_released_eV": {"HSE06": 0.52, "DD-r²SCAN": 1.09, "HISS": 1.04, "r²SCAN": 0.03}, "barrier_rests_on_an_extended_curve_in": "DD-r²SCAN, HISS and r²SCAN", "barrier_on_the_curves_eV": {"DD-r²SCAN": 0.01, "HISS": 0.05}, "Marcus's_barrier_eV": {"HSE06": 0.09, "DD-r²SCAN": 0.01, "HISS": 0.03, "r²SCAN": 0.24}, "absorbed_light_that_frees_the_carrier_eV": {"HSE06": 1.85, "DD-r²SCAN": 2.48, "HISS": 2.46, "r²SCAN": 1.26}, "doubts_on_the_cross_section": "A value over 2.7e-14 cm² passes what s-wave scattering allows at 300 K, so it only shows that the capture is very fast.", "direct_multiphonon_cross_section_at_300_K_cm²": {"HSE06": 5.4e-15, "DD-r²SCAN": 9.5e-14, "HISS": 2.9e-14, "r²SCAN": 1.1e-17}, "its_range_among_the_hybrids_in_decades": 1.2, "in_HSE06": {"coupling_eV_per_u½Å": 0.098, "coupling_taken_at": "Be_Al–Hf_Al(+1)", "Sommerfeld_factor_at_300_K": 1.0, "coefficient_at_300_K_cm³_per_s": 5e-08, "cross_section_cm²": {"150 K": 4e-15, "450 K": 7.8e-15}, "its_activation_energy_near_300_K_eV": 0.02}}, "agreement_between_methods": {"the_level_lies": {"in the gap's lower half": "HSE06, DD-r²SCAN, HISS and r²SCAN"}, "the_lower_barrier_on_the_curves_is": {"the hole's": "HSE06, DD-r²SCAN, HISS and r²SCAN"}, "the_electron's_capture_is": {"inverted": "HSE06, DD-r²SCAN, HISS and r²SCAN"}, "the_hole's_capture_is": {"not inverted": "HSE06, DD-r²SCAN, HISS and r²SCAN"}, "range_of_λ_among_the_hybrids_as_percent_of_its_mean": 22}, "atoms_in_HSE06": {"orbital_that_takes_the_carrier": "By Löwdin's projections at x = 0.4 and one k-point, which can make like atoms differ, it has 62% on N7 (mostly p), and 4% on the half of the atoms that is furthest from the defect.", "bonds_and_near_distances_that_change_most_Å_from_+1_to_0": ["N7–Be1 2.607 → 1.821", "N2–Be1 1.717 → 1.865", "N3–Be1 1.720 → 1.843", "N1–Be1 1.678 → 1.781", "Al1–N3 1.914 → 1.885", "Al2–N6 1.891 → 1.920"], "columns": "atom | place at x = 0, in Å from the defect's middle | move to x = 1, in Å | moments at x = 0 and 1, in μB | Bader charges likewise", "nearest_atoms": ["Be1 | -1.56 0.00 -0.18 | 0.00 0.00 0.48 | 0.02 0.00 | 1.72 1.72", "Hf1 | 1.56 0.00 0.18 | 0.00 0.00 0.01 | 0.00 0.00 | 2.39 2.38", "N1 | -3.00 -0.86 -0.32 | -0.01 -0.01 0.03 | 0.02 0.00 | -2.48 -2.47", "N2 | -0.13 -0.93 -0.37 | 0.03 -0.02 0.02 | 0.02 0.00 | -2.26 -2.22", "N3 | -1.48 1.71 -0.32 | 0.00 0.03 0.02 | 0.02 0.00 | -2.47 -2.47", "N4 | 1.62 1.94 -0.37 | 0.00 0.01 0.00 | 0.00 0.00 | -2.27 -2.28", "N5 | 3.27 -0.95 -0.36 | 0.00 0.00 0.00 | 0.00 0.00 | -2.28 -2.29", "N6 | 1.62 0.00 2.23 | 0.00 0.00 0.01 | 0.00 0.00 | -2.29 -2.29", "N7 | -1.49 0.00 2.42 | 0.00 0.00 -0.30 | 0.66 0.00 | -1.80 -2.48", "Al1 | -1.49 1.80 -2.23 | 0.00 -0.02 0.05 | 0.00 0.00 | 2.48 2.48", "Al2 | 0.09 -0.95 2.82 | -0.08 0.04 -0.06 | 0.03 0.00 | 2.48 2.48", "N8 | -3.05 -0.89 4.67 | 0.00 0.00 -0.02 | 0.04 0.00 | -2.45 -2.48"]}, "curves_in_HSE06": {"columns": "x | Q in u½Å | the cell's energy in eV above its own minimum, of Be_Al–Hf_Al(+1) | of Be_Al–Hf_Al(0). Brackets mark a point that the curve leaves out, as one charge's electrons are changing their state there or before it, and a dash one that wasn't obtained.", "points": ["-1.44 | -3.17 | 2.610 | 5.442", "-1.06 | -2.33 | 1.401 | 3.946", "-0.70 | -1.54 | 0.605 | 2.782", "-0.36 | -0.78 | 0.154 | 1.879", "0.00 | 0.00 | 0.000 | 1.133", "0.20 | 0.44 | 0.045 | 0.789", "0.40 | 0.88 | 0.171 | 0.494", "0.60 | 1.32 | 0.357 | 0.252", "0.80 | 1.76 | 0.560 | 0.074", "1.00 | 2.19 | (0.718) | 0.000", "1.29 | 2.83 | (1.047) | 0.265", "1.41 | 3.10 | – | 0.650", "1.56 | 3.42 | – | 1.476", "1.68 | 3.69 | – | 2.691"]}, "host_crystal": {"primitive_cell_Å": ["3.1071 0.0000 0.0000", "-1.5536 2.6908 0.0000", "0.0000 0.0000 4.9789"], "supercell_matrix": [[-4, 0, 0], [1, -2, 2], [2, 5, 0]], "nearest_image_Å": 12.4, "means_over_directions_in_r²SCAN": {"optical_permittivity": 4.24, "static_permittivity": 8.23, "mean_longitudinal_optical_phonon_meV": 113}, "masses_of_one_band_and_valley_in_HSE06": {"electron": {"density_of_states": 0.3, "harmonic_mean": 0.3}, "hole": {"density_of_states": 1.6, "harmonic_mean": 0.64}}}, "notes_on_the_results": {"notes_with_values_in_HSE06_unless_they_name_another_method": ["This Be_Al–Hf_Al(0) lies 0.06 eV above the lowest that was found at that charge, and so is metastable. The level between the two charges' lowest states is at 0.46 eV from the valence band's edge."]}, "run_times": ["HSE06 relaxation and search for lower electronic states in our DFT code, 4 runs (160 atoms): 16 to 28 s each on one H100.", "HSE06 in our DFT code: both charges' relaxations, the points of both curves, and the searches for lower electronic states (160 atoms): 118 s on one H100.", "HSE06 relaxation of the perfect supercell, and band edges in the primitive cell, in our DFT code (160 atoms): 16 s on one H200.", "HSE06 electron–phonon couplings with the band edges in our DFT code (160 atoms): 86 s on one H100.", "DD-r²SCAN in our DFT code: both charges' relaxations, the points of both curves, and the searches for lower electronic states (160 atoms): 176 s on one H100.", "DD-r²SCAN relaxation of the perfect supercell, and band edges in the primitive cell, in our DFT code (160 atoms): 17 s on one H200.", "HISS in our DFT code: both charges' relaxations, the points of both curves, and the searches for lower electronic states (160 atoms): 279 s on one H100.", "HISS relaxation of the perfect supercell, and band edges in the primitive cell, in our DFT code (160 atoms): 34 s on one H200.", "r²SCAN in our DFT code: both charges' relaxations, the points of both curves, and the searches for lower electronic states (160 atoms): 394 s on 32 vCPUs (Intel Xeon 6975P-C).", "r²SCAN relaxation of the perfect supercell, and band edges in the primitive cell, in our DFT code (160 atoms): 12 s on one H200."]}